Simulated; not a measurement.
{"formula": "Nb4SnC2N", "space_group": "P-6m2", "property": "Mössbauer parameters", "of": {"nucleus": "119Sn"}, "method": {"name": "r²SCAN", "program": "our DFT code", "known_error": "In our tests its isomer shifts missed 27 measured ones by 0.12 mm/s on average, and its splittings were typically a quarter off, and too large for tin(II)."}, "notes": ["The parameters are for atoms at rest. Velocities are for the γ ray of 23.87 keV. The splitting has the sign of eQVzz, for the excited level's tabulated quadrupole moment Q of −132 mb (Stone, IAEA, INDC(NDS)-0833, 2021).", "The isomer shift is against CaSnO₃ or SnO₂, from the density at the nucleus by a straight line that is fitted to the measured shifts of 27 sites. How well it ranks similar crystals hasn't been tested.", "Spin–orbit coupling is left out, which can move the gradients at and beside Sn. In our tests it moved some heavy elements' by next to nothing, and Bi's in Bi₂Se₃ by over half."], "values": {"sites": {"Sn": {"isomer_shift_mm_per_s": 2.02, "quadrupole_splitting_mm_per_s": 2.24, "Vzz_1e21_V_per_m2": -27.1, "asymmetry": 0, "Vzz_axis": "along c"}}}, "structure": {"cell": {"a": 3.183, "c": 12.348}, "sites": [["Nb", "2g", 0, 0, 0.3837], ["Nb", "2h", "1/3", "2/3", 0.1947], ["Sn", "1a", 0, 0, 0], ["C", "2i", "2/3", "1/3", 0.286], ["N", "1d", "1/3", "2/3", 0.5]], "relaxed_in": "r²SCAN", "starting_structure": "a calculated one from the Open Quantum Materials Database"}, "ground_state": {"method": "r²SCAN", "program": "our DFT code", "energy_above_hull_meV_per_atom": 64, "magnetic_order": "none"}, "repeats": [{"of": "a Mössbauer calculation", "report": ["Mössbauer parameters of ¹¹⁹Sn, by VASP in r²SCAN, for the crystal at rest and without moments. Every atom is held where it was in our DFT code's calculation of the quadrupole splitting.", "Sn: quadrupole splitting +2.17 mm/s, from Vzz = −26.2 along c and η = 0.", "Vzz is in 10²¹ V/m², and the splitting is for Q = −132 mb.", "Spin–orbit coupling is left out, which can move the gradients at and beside Sn.", "By ABINIT in r²SCAN, with every atom held where it was in our DFT code's calculation, the isomer shift of ¹¹⁹Sn is +2.02 mm/s at Sn. ABINIT freezes the core electrons, so it has a straight-line calibration of its own, which misses 27 measured sites by 0.12 mm/s on average.", "ABINIT's shift is for our DFT code's structure, and comes from a line of its own, fitted to nearly the same measured crystals. The number of sites follows from the structure, which the repeat holds, so it isn't checked."]}], "notes_on_the_results": {"notes": ["By Löwdin's projections, Sn's valence shell holds 1.38 s and 2.75 p electrons, of which the p orbital along the axis of Vzz holds 1.16 electrons, and the two across it 0.80 each on average. These counts move charge from anions to cations, so they compare only between sites with like neighbours, and to about 0.03 electron. In our tests such counts followed large changes of a gradient, but not always those of about 10%. In a few test crystals an s electron was worth about +3.6 mm/s of shift, and a p electron −0.4."]}, "run_times": {"this_property": ["Our DFT code, r²SCAN single point with electric field gradients (8 atoms, 4,732 k-points): 15 s on 16 vCPUs (AMD EPYC).", "Our DFT code, r²SCAN single point with electric field gradients (8 atoms, 2,400 k-points): 32 s on 4 vCPUs (AMD EPYC).", "Our DFT code, r²SCAN single point (8 atoms, 1,024 k-points): 13 s on 4 vCPUs (AMD EPYC).", "Together these used 7.0 vCPU-minutes."]}}